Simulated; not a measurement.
{"formula": "NbWMn4", "space_group": "F-43m", "property": "altermagnetism and spin splitting", "method": {"name": "r²SCAN", "program": "dft", "known_error": "Its classing of a given order agreed with a second analysis for all 137 antiferromagnets in our tests, so it is as sure as the calculated order and structure."}, "notes": ["The values leave out spin–orbit coupling.", "The remaining notes are on the crystal's structure and ground state.", "r²SCAN can give a metal moments that are too large, or that the real one lacks, and can choose the wrong order."], "caution": "Some of these results are doubtful; see the notes after them.", "structure": {"cell": {"a": 6.963}, "sites": [["Nb", "4a", 0, 0, 0], ["W", "4c", 0.25, 0.25, 0.25], ["Mn", "16e", 0.6249, 0.6249, 0.6249]], "relaxed_in": "r²SCAN", "starting_structure": "a calculated one from the Alexandria database"}, "values": {"is_altermagnet": false, "largest_spin_moment_within_a_sphere_μB": 2.89, "best_other_order_less_best_altermagnet_meV_per_magnetic_atom": -2.5}, "ground_state": {"method": "r²SCAN", "program": "dft", "energy_above_hull_meV_per_atom": 104, "magnetic_order": "antiferromagnetic"}, "notes_on_the_results": {"notes": ["In the calculated order, spins are opposed in 2/3 of the Mn–Mn pairs at 2.46 Å. The real crystal's pattern can be another.", "It isn't an altermagnet, since a translation takes one spin's atoms to the other's, which makes the two spins' bands the same at every k-point. Of the orders that were searched, the best altermagnet lies within 4 meV per Mn of it, which is too close to rank. That compares the best order of each sort on the structure and k-points of the search's rougher runs, and so leaves out what each gains by relaxing.", "The remaining notes are on the crystal's structure and ground state.", "Another structure of this formula, one built by analogy with a form of TaWFe₄, in space group P-3m1, lies 46 meV per atom below the crystal.", "In its magnetic order, a distortion strains the crystal by up to 0.6% and shifts atoms by up to 0.05 Å, which is averaged out in the structure that is given."]}}